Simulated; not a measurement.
{"material": "Mo(110) on YF₃(111) (β-YF₃ structure)", "family": "metal films on oxides and halides", "design": {"metal": "Mo(110)", "substrate": "YF3(111)"}, "interface": "Mo(110) on YF₃(111) (β-YF₃ structure)", "metal_structure": "bcc", "model": "A clean film on a clean face, at 0 K. It is strained to a common cell with at least six of its atoms to a layer, and never to a smaller one or a multiple of that, even where the two lattices match, so it usually meets the face at many different sites. The work of adhesion is the work to part them, or twice the metal's surface energy if that is less. The contact angle follows from it by the Young–Dupré equation.", "method": "r²SCAN+rVV10 with PAW at 450 eV, in the DFT code. The learned potential PET-MAD searched for the face's reconstruction and the film's placing, and DFT relaxed the lowest that it found, with the ceramic's lower half held and the film's outer layers rigid. There is no dipole correction. Each material's crystal and surface energy, and an insulator's band edges, were calculated once beforehand, and aren't among this design's timed runs.", "check_against_measurements": {"summary": "The work of adhesion was compared with published wetting, mostly read at second hand (Harding 1970, Ogino 1973, Li 1992, Gladkikh 2015, and others). Nearly all is of liquid drops, whose works were divided by 0.78, the median ratio of the liquids' measured tensions to the calculated surface energies. On 46 pairs, changes were 0.73 J/m² off, against 0.84 for predicting none, but changes of substrate alone were no better than predicting none, and Fe, Co and Ni on silica came out about 1 J/m² too low. So the least change is supported only for a change of metal. A single contact angle, fitted to all pairs, does better, at 0.60. Pairs that reacted in the laboratory were left out, though some are allowed here, such as Ti on MgO. The angle was not scored, and the height and the barrier are unchecked. Three pairs that were found later, on Y₂O₃ and BaTiO₃, were missed by 0.4 to 0.6 J/m², and leave those figures nearly as they are. Only 16 of the listed crystals were compared, so the rest are unchecked, as are films of Sb, Bi and compounds.", "properties": {"work of adhesion": {"bar": "missed, with an error in a change of 0.73 J/m² where at most 0.45 was allowed, and 73% of signs right where 80% were needed", "least_change_taken_as_resolved": "0.8 J/m²"}}, "failed": {"a work of adhesion's change between two substrates": "an error in a change of 0.68 J/m², against a bar of 0.45 and 0.60 for predicting no change"}}, "known_limit": "The work to part is the strained film's, while the metal's surface energy is the unstrained one. The contact angle, the cap on the work of adhesion and any interface energy therefore mix the two, and may be biased where the strain changes the film's area by over 5%, as it does in this cell. The size of that bias wasn't calculated.", "work_of_adhesion_J_per_m2": 0.85, "work_to_part_J_per_m2": 0.85, "work_to_part_before_sides_relax_J_per_m2": 1.3, "work_to_part_by_PET_MAD_J_per_m2": 0.44, "given_back_as_sides_relax_J_per_m2": {"film": 0.08, "ceramic": 0.37}, "contact_angle_degrees": 138, "metal_surface_energy_J_per_m2": 3.37, "ceramic_surface_energy_mean_of_both_faces_J_per_m2": 0.97, "first_layer_above_highest_ceramic_atom_angstrom": 2.18, "first_layer_to_nearest_ceramic_atom": {"Mo–F": {"least_angstrom": 2.14, "mean_angstrom": 2.88, "film_atoms": 9, "film_atoms_near_the_least": 3, "near_means_within_angstrom": 0.35}, "Mo–Y": {"least_angstrom": 3.3, "mean_angstrom": 3.73, "film_atoms": 9, "film_atoms_near_the_least": 2, "near_means_within_angstrom": 0.35}}, "in_the_top_angstrom_of_a_cell_of_the_bare_face": "4 F", "area_angstrom2": 59.5, "film_principal_strains": [0.004, -0.0572], "angle_as_laid_between_film_shortest_in_plane_bond_and_face_shortest_repeat_degrees": 0.0, "k_mesh": [4, 3, 1], "electron_barrier_with_HSE06_edges_eV": 3.67, "ceramic_HSE06_gap_on_its_mesh_eV": 10.32, "barrier_range_over_the_middle_atoms_eV": 0.88, "barrier_definition": "The bulk's HSE06 conduction edge, lined up on the electrostatic potential at the slab's middle atoms, less the slab's r²SCAN+rVV10 Fermi level. The range is the span of those atoms' line-ups. That span is between single sites of a thin, relaxed slab, and isn't the mean's error. In 173 test designs the innermost atoms alone moved the mean by at most about 0.25 eV.", "bulk_HSE06_and_r2SCAN_edges_seconds_on_16_CPUs": 31, "crystals": ["YF₃ is indexed in Pnma, with a = 6.364 Å, b = 6.838 Å, c = 4.347 Å, as DFT relaxed it. It started from the Crystallography Open Database's entry 4124705, which PET-MAD relaxed first."], "structure_relaxed_by_PET_MAD": {"cell_angstrom": [[7.707, 0.0, 0.0], [2.452, 7.723, 0.0], [0.0, 0.0, 29.101]], "elements": ["F", "F", "F", "F", "Y", "F", "F", "Y", "Y", "F", "F", "Y", "F", "F", "F", "F", "F", "F", "F", "F", "Y", "F", "F", "Y", "Y", "F", "F", "Y", "F", "F", "F", "F", "F", "F", "F", "F", "Y", "F", "F", "Y", "Y", "F", "F", "Y", "F", "F", "F", "F", "Mo", "Mo", "Mo", "Mo", "Mo", "Mo", "Mo", "Mo", "Mo", "Mo", "Mo", "Mo", "Mo", "Mo", "Mo", "Mo", "Mo", "Mo", "Mo", "Mo", "Mo", "Mo", "Mo", "Mo", "Mo", "Mo", "Mo", "Mo", "Mo", "Mo", "Mo", "Mo", "Mo", "Mo", "Mo", "Mo"], "positions_angstrom": [[6.72, 6.795, 5.5], [1.054, 1.328, 5.818], [6.737, 3.662, 6.091], [4.523, 5.338, 6.112], [4.762, 7.451, 6.529], [2.615, 3.462, 6.693], [4.141, 1.261, 6.56], [8.161, 7.324, 7.004], [4.776, 3.373, 7.166], [6.476, 1.601, 7.388], [2.681, 6.955, 7.369], [8.327, 2.959, 7.475], [8.568, 5.274, 7.773], [6.22, 6.739, 8.098], [2.011, 1.221, 8.188], [6.459, 3.982, 8.595], [4.11, 4.926, 8.676], [8.524, 7.484, 9.17], [4.42, 2.166, 9.217], [1.962, 3.548, 9.325], [2.243, 5.787, 9.659], [7.787, 1.859, 9.786], [4.093, 7.111, 9.885], [5.788, 5.578, 10.058], [2.267, 1.57, 10.381], [6.423, 7.749, 10.625], [8.009, 5.244, 10.752], [5.834, 1.374, 10.782], [6.066, 3.596, 11.162], [3.689, 4.972, 11.295], [9.643, 7.298, 11.361], [3.977, 2.236, 11.841], [1.689, 3.17, 12.05], [6.042, 5.877, 12.31], [1.825, 0.392, 12.315], [7.206, 1.879, 12.633], [7.492, 4.172, 12.874], [5.371, 0.225, 13.018], [9.431, 5.413, 13.276], [3.487, 3.908, 13.298], [9.983, 7.568, 13.558], [4.036, 6.068, 14.0], [5.569, 3.702, 13.885], [5.819, 7.538, 13.873], [3.55, 1.979, 14.418], [0.753, 3.415, 14.689], [7.135, 5.825, 14.551], [1.391, 0.847, 14.668], [7.055, 6.073, 16.727], [4.505, 6.004, 16.841], [5.453, 3.451, 16.881], [1.916, 6.063, 16.924], [2.842, 3.505, 16.972], [6.251, 8.672, 16.911], [0.279, 3.45, 16.764], [3.58, 8.589, 16.787], [8.771, 8.593, 16.889], [7.907, 7.324, 19.104], [5.347, 7.322, 19.06], [6.258, 4.744, 19.046], [2.786, 7.31, 19.079], [3.68, 4.735, 19.073], [4.577, 2.164, 19.102], [1.074, 4.76, 19.077], [1.976, 2.179, 19.085], [-0.552, 2.166, 19.089], [7.08, 6.034, 21.378], [4.511, 6.034, 21.378], [5.406, 3.46, 21.378], [1.942, 6.034, 21.378], [2.837, 3.46, 21.378], [6.184, 8.608, 21.378], [0.268, 3.46, 21.378], [3.615, 8.608, 21.378], [8.753, 8.608, 21.378], [7.917, 7.321, 23.601], [5.348, 7.321, 23.601], [6.243, 4.747, 23.601], [2.779, 7.321, 23.601], [3.674, 4.747, 23.601], [4.57, 2.172, 23.601], [1.105, 4.747, 23.601], [2.001, 2.172, 23.601], [-0.568, 2.172, 23.601]]}, "structure_relaxed_by_DFT": {"cell_angstrom": [[7.707, 0.0, 0.0], [2.452, 7.723, 0.0], [0.0, 0.0, 29.101]], "elements": ["F", "F", "F", "F", "Y", "F", "F", "Y", "Y", "F", "F", "Y", "F", "F", "F", "F", "F", "F", "F", "F", "Y", "F", "F", "Y", "Y", "F", "F", "Y", "F", "F", "F", "F", "F", "F", "F", "F", "Y", "F", "F", "Y", "Y", "F", "F", "Y", "F", "F", "F", "F", "Mo", "Mo", "Mo", "Mo", "Mo", "Mo", "Mo", "Mo", "Mo", "Mo", "Mo", "Mo", "Mo", "Mo", "Mo", "Mo", "Mo", "Mo", "Mo", "Mo", "Mo", "Mo", "Mo", "Mo", "Mo", "Mo", "Mo", "Mo", "Mo", "Mo", "Mo", "Mo", "Mo", "Mo", "Mo", "Mo"], "positions_angstrom": [[6.72, 6.795, 5.5], [1.054, 1.328, 5.818], [6.737, 3.662, 6.091], [4.523, 5.338, 6.112], [4.762, 7.451, 6.529], [2.615, 3.462, 6.693], [4.141, 1.261, 6.56], [8.161, 7.324, 7.004], [4.776, 3.373, 7.166], [6.476, 1.601, 7.388], [2.681, 6.955, 7.369], [8.327, 2.959, 7.475], [8.568, 5.274, 7.773], [6.22, 6.739, 8.098], [2.011, 1.221, 8.188], [6.459, 3.982, 8.595], [4.11, 4.926, 8.676], [8.524, 7.484, 9.17], [4.42, 2.166, 9.217], [1.962, 3.548, 9.325], [2.243, 5.787, 9.659], [7.787, 1.859, 9.786], [4.093, 7.111, 9.885], [5.788, 5.578, 10.058], [2.269, 1.576, 10.397], [6.417, 7.752, 10.585], [8.003, 5.261, 10.692], [5.827, 1.362, 10.809], [6.085, 3.595, 11.122], [3.677, 4.965, 11.248], [9.655, 7.292, 11.356], [3.973, 2.276, 11.766], [1.654, 3.187, 12.015], [6.056, 5.889, 12.266], [1.832, 0.454, 12.305], [7.188, 1.872, 12.621], [7.464, 4.174, 12.875], [5.34, 0.228, 12.95], [9.371, 5.424, 13.257], [3.447, 3.928, 13.278], [9.954, 7.58, 13.573], [4.003, 6.096, 13.857], [5.523, 3.714, 13.804], [5.808, 7.536, 13.86], [3.473, 1.994, 14.264], [0.656, 3.366, 14.674], [7.105, 5.808, 14.525], [1.386, 0.787, 14.709], [7.058, 6.02, 16.725], [4.514, 5.951, 16.931], [5.45, 3.381, 16.915], [1.935, 5.988, 16.948], [2.866, 3.43, 16.994], [6.225, 8.574, 16.969], [0.309, 3.405, 16.785], [3.605, 8.549, 16.834], [8.768, 8.52, 16.924], [7.917, 7.274, 19.126], [5.358, 7.272, 19.102], [6.27, 4.69, 19.077], [2.784, 7.266, 19.117], [3.688, 4.693, 19.13], [4.59, 2.133, 19.142], [1.102, 4.704, 19.111], [1.992, 2.128, 19.13], [-0.549, 2.116, 19.119], [7.092, 5.988, 21.394], [4.523, 5.988, 21.394], [5.419, 3.414, 21.394], [1.954, 5.988, 21.394], [2.85, 3.414, 21.394], [6.197, 8.562, 21.394], [0.281, 3.414, 21.394], [3.628, 8.562, 21.394], [8.766, 8.562, 21.394], [7.929, 7.275, 23.617], [5.36, 7.275, 23.617], [6.256, 4.701, 23.617], [2.791, 7.275, 23.617], [3.686, 4.701, 23.617], [4.582, 2.126, 23.617], [1.117, 4.701, 23.617], [2.013, 2.126, 23.617], [-0.556, 2.126, 23.617]]}, "run_times": ["search of a film's placings with PET-MAD (84 atoms): 94 s on 16 vCPUs (AMD EPYC).", "r²SCAN+rVV10 relaxation of a slab, 5 runs (36 to 84 atoms): 32 to 360 s each on 16 vCPUs (AMD EPYC).", "r²SCAN+rVV10 levels of a slab (84 atoms): 36 s on 16 vCPUs (AMD EPYC)."]}